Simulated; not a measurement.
{"formula": "IrSBr", "space_group": "Pmmn", "property": "relaxed structure and formation energy", "method": {"name": "r²SCAN+rVV10", "program": "dft", "known_error": "On layered crystals in our tests, it missed measured formation enthalpies by 0.08 eV per atom and volumes by 1.9% on average. Its competing phases and elements may have used any of our builds. Put on one zero, their energies agreed within 0.13 meV per atom in nine of ten, but about one magnetic run in fifty ended in another state."}, "notes": ["A learned potential took the relaxation's first steps, and DFT finished it. No distortion of lower symmetry was looked for, except any that an order of spins or orbitals brings, so the crystal may be unstable against one.", "The values with spin–orbit coupling rest on a further run, with no atom moved. All the others leave it out.", "The hull is built from a list of measured and predicted phases of these elements, in the same method. Most of those were relaxed by a learned potential and then loosely by DFT, which in a few left the potential's cell as it was.", "In our tests the cohesive energies of 22 transition metals missed by 0.4 eV per atom on average, and a compound carries its elements' errors in proportion.", "The formation energy is relative to fcc Ir, orthorhombic S₈ and solid Br₂.", "Our list of phases has no other structure of this formula, so none was compared.", "Its two gaps alone don't show whether spin–orbit coupling has inverted the bands."], "caution": "Some of these results are doubtful; see the notes after them.", "structure": {"origin_choice": 2, "cell": {"a": 3.589, "b": 4.602, "c": 7.973}, "sites": [["Ir", "2a", 0.25, 0.25, 0.1273], ["S", "2b", 0.25, 0.75, 0.0603], ["Br", "2b", 0.25, 0.75, 0.6467]], "relaxed_in": "r²SCAN+rVV10", "before_relaxation": {"source": "a calculated one, made by putting other elements into a structure from the Materials Project or the Crystallography Open Database and relaxing it with the learned potential PET-OMat", "space_group": "Pmmn", "origin_choice": 2, "cell": {"a": 3.609, "b": 4.644, "c": 8.821}, "sites": [["Ir", "2a", 0.25, 0.25, 0.116], ["S", "2b", 0.25, 0.75, 0.0529], ["Br", "2b", 0.25, 0.75, 0.6753]]}}, "values": {"formation_energy_eV_per_atom": -0.434, "energy_above_hull_meV_per_atom": 25, "cohesive_energy_eV_per_atom": 4.49, "band_gap_eV": 0.31, "gap_is_direct": true, "least_direct_gap_eV": 0.31, "density_g_per_cm3": 7.67, "volume_Å3_per_atom": 21.95, "magnetic_order": "none", "formation_energy_with_spin_orbit_eV_per_atom": -0.431, "band_gap_with_spin_orbit_eV": 0.4, "least_direct_gap_with_spin_orbit_eV": 0.43, "dimensions_of_bonding": 2, "is_polar": false, "nearest_neighbours_Å": {"Ir–S": 2.34, "Ir–Br": 2.54}, "neighbours": {"Ir": "4 S (2 at 2.34 and 2 at 2.36 Å) and 2 Br at 2.54 Å [IrS₄Br₂ octahedron, angles 82 to 100°]", "S": "4 Ir (2 at 2.34 and 2 at 2.36 Å)", "Br": "2 Ir at 2.54 Å (90° apart)"}, "shortest_distances_of_other_pairs_Å": {"Ir–Ir": 3.55}, "lowest_mixture_of_other_formulas": [{"formula": "Ir2S3", "space_group": "Pbcn", "share_of_atoms": 0.556, "formation_energy_eV_per_atom": -0.517, "structure_is_from": "the Materials Project"}, {"formula": "IrBr3", "space_group": "C2/m", "share_of_atoms": 0.444, "formation_energy_eV_per_atom": -0.386, "structure_is_from": "the Materials Project"}], "energy_above_that_mixture_meV_per_atom": 25}, "notes_on_the_results": {"notes": ["With a gap as narrow as this crystal's, r²SCAN+rVV10 can put the wrong valley lowest, as it does in Ge.", "Through its 4 S and 2 Br, Ir shares edges with 6 Ir, and corners with 2 Ir (Ir–S–Ir 154°).", "The strongest bonds, judged by their lengths, form layers, and the shortest contact between those is Br–Br at 3.74 Å.", "No moments survive from a start with parallel spins.", "The band gap is direct, at the zone-boundary point k = (0, 0, 0.5). Here k is in the reciprocal axes of the conventional cell.", "In r²SCAN+rVV10, a gap as narrow as this crystal's is often half the real one, or less."]}, "run_times": {"relaxation_and_ground_state": ["r²SCAN+rVV10 single point, 5 runs (6 atoms): from 10 s (80 k-points, spin-polarised, light settings) to 16 s (320 k-points) on 4 vCPUs (Intel Xeon), summing to 60 s.", "r²SCAN+rVV10 relaxation, 2 runs (6 atoms): 27 s (140 k-points, 9 steps) and 31 s (144 k-points, 4 steps) on 4 vCPUs (Intel Xeon).", "r²SCAN+rVV10 relaxation (6 atoms, 288 k-points, 5 steps): 5 s on 16 vCPUs (AMD EPYC).", "r²SCAN+rVV10 single point with band energies (6 atoms, 168 k-points, bands at 194 k-points): 4 s on 16 vCPUs (AMD EPYC).", "r²SCAN+rVV10 single point with band energies, 2 runs (6 atoms, 168 k-points): 9 s (bands at 7 k-points) and 17 s (bands at 23 k-points) on 4 vCPUs (Intel Xeon).", "r²SCAN+rVV10+SOC single point with band energies, 2 runs (6 atoms, 80 k-points): 3 s (bands at 14 k-points) and 3 s (with a search for the band edges over many further k-points) on 16 vCPUs (AMD EPYC).", "Together these used 14 vCPU-minutes."]}}